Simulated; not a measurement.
{"formula": "MnGa4", "space_group": "Im-3m", "property": "sound speeds, the Debye temperature, and rough estimates of the thermal conductivity", "method": {"name": "Christoffel's equation for sound, starting from the crystal as relaxed in RPBE", "program": "dft", "run_in": "RPBE", "by_quantity": ["Debye temperature, longitudinal speed of sound, transverse speed of sound: RPBE, from the elastic constants"], "in_general": "The elastic constants, from strained cells in the ground state's own method, give the speeds and the Debye temperature. Cahill's model gives the conductivity of a glass, and Slack's formula a rough one for the crystal, with no scattering calculated and the anharmonicity guessed from Poisson's ratio. In our test on 51 measured crystals, with r²SCAN's elastic constants, Slack's was typically off by a factor of 2.6, either way. The ground state's own program gives the stresses. Our own scripts fit the elastic constants to them, and apply the published formulas."}, "values": {"longitudinal_sound_speed_of_a_polycrystal_in_km/s": 5.11, "shear_sound_speed_of_a_polycrystal_in_km/s": 3.11, "Debye_mean_of_the_sound_speeds_in_km/s": 3.44, "highest_sound_speed_in_any_direction_in_km/s": 5.19, "lowest_sound_speed_in_any_direction_in_km/s": 2.98, "acoustic_impedance_of_a_polycrystal_in_MRayl": 31.4, "Debye_temperature_from_the_elastic_constants_in_K": 390, "least_lattice_thermal_conductivity_at_300_K_by_Cahill's_model_in_W/(m_K)": 0.83, "lattice_thermal_conductivity_at_300_K_by_Slack's_formula_in_W/(m_K)": null}, "structure": {"cell": {"a": 5.653}, "sites": [["Mn", "2a", 0, 0, 0], ["Ga", "8c", 0.25, 0.25, 0.25]], "relaxed_in": "RPBE", "starting_structure": "a calculated one from the Materials Project"}, "notes_on_the_results": {"notes": ["Sound, from the elastic constants by the DFT code's RPBE: in a polycrystal 5.11 km/s lengthwise and 3.11 in shear, from a bulk modulus of 80.9 GPa, a shear modulus of 59.5 GPa and a density of 6.14 g/cm³. Its acoustic impedance is 31.4 MRayl.", "The three waves' speeds in km/s are 5.00, 3.21 and 3.21 along a. Over all directions they range from 2.98 to 5.19.", "Debye temperature: 390 K, from a mean speed of 3.44 km/s, which is over the single crystal's directions and weights the slowest waves most.", "Cahill's model gives 0.83 W/(m K) at 300 K for the conductivity that its lattice would have as a glass, which is roughly the least that it could have.", "In RPBE it is a metal, whose electrons carry and scatter heat, so Slack's estimate is left out."]}, "run_times": {"this_calculation": ["RPBE relaxation in a fixed cell for the elastic constants, 3 runs (10 atoms, 12×12×12 k-mesh, spin-polarised, 1 step): 40 s to 3.0 min each on 16 vCPUs (Intel Xeon), summing to 5.2 min."]}}